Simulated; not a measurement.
{"step": "Nb(CH3)3Cl2* + SiH3* → Nb(CH3)3Cl* + SiH3Cl*", "face": "NbSi₂(10-12)", "about": "Part of a network of reactions for the thermal atomic layer deposition of NbSi2 on itself. The slab was cut from the crystal at rev-vdW-DF2's lattice (a = 4.810, c = 6.607 Å), and is 7.6 Å thick, with its lowest 52% of atoms held and Si outermost. In rev-vdW-DF2 it had the lowest surface energy, by only 1 to 3%, of 24 endings of 6 low-index faces that aren't polar, each in its smallest cell, at chemical potentials midway between those of the film's equilibria with its two neighbouring solids. In rev-vdW-DF2's tests of this slab with Cl, CO and an adatom, a finer k-mesh than the energies' moved an energy of adsorption by up to 0.006 eV (0.5%), a wider cell (where the site was the same) by 0.01 eV (1.0%), and more held layers by 0.03 eV (2.5%), where the percentages are of those energies' mean size.", "method": "Plane-wave PAW DFT in our DFT code. rev-vdW-DF2 made the structures and vibrations, from starts that learned potentials proposed, and r²SCAN+rVV10, optB88-vdW and RPBE are single points on those structures. optB88-vdW is close kin to rev-vdW-DF2, so their agreement shows little, and RPBE has no dispersion, so it binds large fragments too weakly. A star marks what is adsorbed. Each fragment is alone in its cell on a clean face, where a film that grows is crowded and rough. Energies are electronic, with no zero-point energy unless they say so. The slab is Nb27Si60, with its lowest 45 atoms held, in a cell of 1.53 nm² by 25 Å, with a dipole correction. Its k-mesh is 2×2 shifted for structures and 3×3 shifted for energies, which are extrapolated from a Gaussian smearing of 0.2 eV. Each energy had a search for lower electronic states. rev-vdW-DF2's also tested for a magnet, and the other methods have spin only where it found one. Wavenumbers are with the slab held still, so by the reduced mass the stretch of a bond to one of its atoms is too low, by up to about half where that atom is much the lighter. Reactants and products are each at their lowest found, and apart, from runs that aren't among those timed here. For a metal complex that any cycle doses, a whole silane, H2, O2, O3 and N2O, that is only among the forms in which it lands from the gas. Atoms count as bonded within 1.22 times the sum of their covalent radii plus 0.1 Å, and hollows of different stacking aren't told apart.", "search": "The learned potential PET-MAD began 18 scans and 40 guesses with the bonds half made, and refined the lowest, which it also tried at 24 other places. Another learned potential climbed from 32 copies of the lowest tops. DFT tried 2 of the lowest paths, and a lower one may exist. Moves between sites and conformers are taken to be faster than the step. One calculator jumped between all these structures, which is the likely cause of any warning on its trajectory's energy.", "known_errors": ["Against 15 barriers of small molecules on Ru, Rh, Ir and NiAl, derived from measurements (three are those of functionals that match molecular beams, one of them RPBE), the mean absolute error was 0.41 eV (46% of the mean size) in rev-vdW-DF2, 0.50 (55%) in r²SCAN+rVV10, 0.35 (39%) in optB88-vdW and 0.16 (18%) in RPBE. On average rev-vdW-DF2 put the 7 from the gas 0.56 eV (77%) too low, the 5 splittings on the surface 0.29 eV (31%) too low and the 3 recombinations 0.28 eV (22%) too high. In rev-vdW-DF2, 29 differences between them of over 0.2 eV (0.87 on average) were 58% off, and 86% had the right sign. So rev-vdW-DF2 missed our pass mark (0.2 eV and 25%, with differences under 50% off and 85% right in sign). RPBE met it. Trends between faces are barely tested. No measured case had a halogen, a precursor or a large ligand, or was on Mo or a silicide.", "In all 26 whole reactions that were checked against tabulated enthalpies (of metal halides, carbonyls and RuO₄), all four methods put the way from the gaseous precursor to the film too far uphill, by a mean 1.6 to 1.9 eV a molecule (47% to 57% of the mean size). Their spread doesn't show this error, and how it's shared among the steps is unknown.", "A random 162 steps were searched again on PET-MAD alone, about three times as hard and from another seed. In rev-vdW-DF2 its top was over 0.1 eV lower (about 14% of a typical barrier) in 24, and that much higher in 11. Only 10 of the lower ones were converged saddles that lead to the products, and those were at most 0.5 eV lower.", "As a test of the program alone, VASP made r²SCAN+rVV10 single points on the same structures for 1099 steps of smaller fragments without spin. Its barriers differed from our DFT code's by a mean 0.004 eV (0.6% of their mean size), and by at most 0.03."], "outcome": "The top is a saddle that was converged on DFT's forces, with a negative curvature along its mode. DFT relaxations from its two sides gave the structures before and after it. Those could stop at 0.05 eV/Å, so either may be a shelf and no true minimum.", "top_above_the_reactants_eV": {"rev-vdW-DF2": 1.0, "r²SCAN+rVV10": 1.09, "optB88-vdW": 1.04, "RPBE": 0.83, "range": "0.26 eV, 26% of their mean size (0.09 eV without RPBE)"}, "reaction_energy_eV": {"rev-vdW-DF2": 0.0, "r²SCAN+rVV10": -0.1, "optB88-vdW": 0.23, "RPBE": -0.4, "range": "0.63 eV, 345% of their mean size (0.33 eV without RPBE)", "signs": "differ"}, "rates": {"about": "By transition-state theory, at kT/h over the highest in free energy of the top and the two sides, with no tunnelling, diffusion or count of equivalent paths. Where two fragments meet, a constant is per site, and is to be multiplied by both coverages. The adsorbate's atoms vibrate harmonically on a rigid slab, with imaginary modes and those under 50 cm⁻¹ raised to that, which understates the entropy of what is loosely bound.", "°C": [200, 300, 400], "forward": {"rev-vdW-DF2_zero_point_change_to_the_top_eV": -0.05, "rev-vdW-DF2_prefactor_over_the_top_at_300_°C_per_s": "6.5e+13", "log10_rate_constant_per_s": {"rev-vdW-DF2": [3.6, 5.5, 6.7], "r²SCAN+rVV10": [2.7, 4.7, 6.1], "optB88-vdW": [3.1, 5.0, 6.4], "RPBE": [5.4, 6.9, 8.0], "range": [2.7, 2.2, 1.9], "range_without_RPBE": [0.9, 0.8, 0.6]}}, "backward": {"rev-vdW-DF2_zero_point_change_to_the_top_eV": 0.04, "rev-vdW-DF2_prefactor_over_the_top_at_300_°C_per_s": "8.6e+12", "log10_rate_constant_per_s": {"rev-vdW-DF2": [1.8, 3.8, 5.2], "r²SCAN+rVV10": [-0.2, 2.1, 3.7], "optB88-vdW": [3.8, 5.4, 6.6], "RPBE": [-0.7, 1.7, 3.4], "range": [4.5, 3.7, 3.2], "range_without_RPBE": [4.0, 3.3, 2.9]}}}, "in_rev-vdW-DF2": {"apart": {"Nb(CH3)3Cl2*": "Nb to 3 Nb and 3 Si; C to 1 Si; C to 1 Nb; H to 1 Nb; Cl to 1 Nb (×2)", "SiH3*": "Si to 1 Nb and 1 Si; H to 1 Nb", "Nb(CH3)3Cl*": "Nb to 2 Nb and 5 Si; C to 1 Nb and 1 Si; H to 1 Nb (×2); C to 1 Nb; Cl to 1 Si", "SiH3Cl*": "Si to 2 Nb and 1 Si; H to 1 Nb (×2)"}, "along_the_path": {"before": {"eV_against_the_top_on_the_structures_mesh": -0.96, "parting_Nb1–Cl14_Å": 2.58, "forming_Cl14–Si16_Å": 3.85, "bonded": "Nb to 3 Nb and 3 Si; C to 1 Si; C to 1 Nb; Cl to 1 Nb (×2); Si to 1 Nb and 1 Si; H to 1 Nb"}, "top": {"eV_against_the_top_on_the_structures_mesh": 0.0, "parting_Nb1–Cl14_Å": 4.49, "forming_Cl14–Si16_Å": 2.49, "bonded": "Nb to 3 Nb and 3 Si; C to 1 Si; C to 1 Nb; Cl to 1 Si; Cl to 1 Nb; Si to 1 Nb and 1 Si; H to 1 Nb"}, "after": {"eV_against_the_top_on_the_structures_mesh": -0.06, "parting_Nb1–Cl14_Å": 5.39, "forming_Cl14–Si16_Å": 2.3, "bonded": "Nb to 2 Nb and 3 Si; C to 1 Si; C to 1 Nb; Cl to 1 Si; Cl to 1 Nb; Si to 1 Nb and 1 Si; H to 1 Nb"}}, "at_the_top": {"bonds_to_the_slab_Å": {"Nb1–Si(s)": [2.52, 2.56, 3.08], "Nb1–Nb(s)": [3.0, 3.06, 3.65], "C6–Si(s)": [1.96], "C10–Nb(s)": [2.47], "Cl14–Si(s)": [2.48], "Cl15–Nb(s)": [2.56], "Si16–Si(s)": [2.64], "Si16–Nb(s)": [2.64], "H18–Nb(s)": [1.94]}, "own_bonds_Å": {"Nb1–C2": 2.26, "Nb1–C6": 2.54, "Nb1–H9": 2.25, "Nb1–C10": 2.4, "Nb1–H13": 2.06, "Nb1–Cl15": 2.47, "Cl14–Si16": 2.49, "Si16–H17": 1.5, "Si16–H18": 1.69, "Si16–H19": 1.49}, "bader_charge_e": -1.35, "bader_charges_e": {"Nb1": 1.37, "C2": -0.39, "C6": -0.74, "C10": -0.48, "Cl14": -0.65, "Cl15": -0.59, "Si16": 1.82}, "work_function_eV": {"clean": 4.98, "with_it": 4.7}, "d_band_centre_of_the_bonded_atoms_when_clean_eV": 0.62, "largest_move_of_a_slab_atom_Å": 0.31, "wavenumbers_cm-1": "64i 52 65 89 105 113 121 128 134 160 185 188 216 225 234 249 274 282 288 317 332 359 430 433 474 535 577 593 634 703 708 716 725 735 885 1150 1165 1234 1266 1318 1324 1336 1380 1390 1414 1440 2115 2144 2600 2837 2893 2937 2947 2981 3003 3016 3037", "structure_Å": "Nb1 0.00 0.00 1.17; C2 -0.23 -0.30 3.40; H3 -0.97 0.33 3.92; H4 -0.60 -1.34 3.42; H5 0.71 -0.27 3.96; C6 -2.36 0.86 1.50; H7 -2.30 1.79 2.08; H8 -3.42 0.59 1.32; H9 -2.02 0.01 2.14; C10 0.53 2.32 1.47; H11 -0.21 3.14 1.44; H12 1.48 2.70 1.88; H13 0.16 1.69 2.34; Cl14 -3.76 -2.37 1.75; Cl15 2.35 -0.34 1.86; Si16 -5.35 -4.26 1.43; H17 -6.48 -3.53 2.09; H18 -6.13 -5.58 0.72; H19 -4.59 -5.01 2.46; Si(s) 0.01 -0.44 -1.88; Nb(s) -2.35 -1.56 -1.15; Nb(s) 0.79 2.04 -0.97; Nb(s) 2.24 -0.83 -0.65; Si(s) -1.75 1.09 -0.34; Si(s) -0.10 -2.28 0.10; Si(s) -4.78 -2.56 -0.50; Nb(s) -5.59 -5.08 -1.07"}}, "run_times": ["a search for a fragment's poses with the learned potential PET-MAD (102 atoms): 1,352 s on 16 vCPUs (AMD EPYC).", "a search for a step's saddles with the learned potential PET-MAD (106 atoms): 2,781 s on 16 vCPUs (AMD EPYC).", "rev-vdW-DF2 search for a saddle and its ends in our DFT code, with the learned potential PET-MAD choosing the steps, 2 runs (106 atoms): 660 to 724 s each on 16 vCPUs (Intel Xeon).", "rev-vdW-DF2 relaxation of a slab in our DFT code (87 atoms): 33 s on 16 vCPUs (AMD EPYC).", "rev-vdW-DF2 single point on a slab in our DFT code, with a search for lower electronic states, 3 runs (87 to 106 atoms): 16 to 217 s each on 16 vCPUs (AMD EPYC).", "r²SCAN+rVV10 single point on a slab in our DFT code, with a search for lower electronic states, 2 runs (87 to 106 atoms): 89 to 168 s each on 16 vCPUs (AMD EPYC).", "optB88-vdW single point on a slab in our DFT code, with a search for lower electronic states, 2 runs (87 to 106 atoms): 48 to 86 s each on 16 vCPUs (AMD EPYC, Intel Xeon).", "RPBE single point on a slab in our DFT code, with a search for lower electronic states, 2 runs (87 to 106 atoms): 24 to 67 s each on 16 vCPUs (AMD EPYC, Intel Xeon).", "searches for saddles and their ends with a learned potential, and not DFT (106 atoms): 10 s on one shared H100.", "rev-vdW-DF2 force constants of an adsorbate by finite differences in our DFT code, 4 runs (106 atoms): 357 to 1,667 s each on 16 vCPUs (AMD EPYC, Intel Xeon)."]}